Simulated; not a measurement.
{"formula": "La6Ir2Se3S", "space_group": "C2/m", "property": "optical response and colour of a metal", "method": {"name": "r²SCAN+rVV10", "program": "dft", "known_error": "In our tests on 21 metals, its reflectance near 633 nm missed the measured one by 4 percentage points in the median, but by 19 to 28 in copper, TiN and AuAl₂, and in an earlier test by 38 in VN."}, "notes": ["The spectrum is that of independent particles, without local fields or spin–orbit coupling. The free electrons' damping isn't calculated, but taken as 0.1 eV. The transitions between bands are smeared by 0.1 eV, and their lifetimes, which would smooth peaks and dips, are left out.", "A reflectance is a flat surface's at normal incidence, and the colour is that of its mirror reflection in daylight. They and ε are means over polarisations. The film is free-standing and has that mean ε, and the sunlight is AM1.5G. The sphere is far smaller than the wavelength, and a value for a range is a mean over photon energy. The dip is the lowest clear local minimum from 390 to 750 nm, and its place is only rough.", "r²SCAN+rVV10 misplaces the f levels of La, so the transitions from or to them are unreliable.", "The lowest plasmon is taken as the first energy at which ε₁ rises through zero with an ε₂ under 2, or under 5 if that zero is sharp. The strongest peak of energy loss can lie far higher. Over 8 eV ε₁ often grazes zero, so the plasmon can be many eV wide, and another zero could have counted. Its energy hasn't been tested against measurement."], "values": {"unscreened_plasma_energy_of_free_electrons_eV": 2.05, "least_unscreened_plasma_energy_over_polarisations_eV": 1.49, "polarisation_of_plasmon_and_onset": "in the direction in which the crystal conducts best", "lowest_plasmon_eV": 11.62, "interband_onset_eV": null, "reflectance_percent": {"450 nm": 37, "550 nm": 27, "633 nm": 20, "650 nm": 19}, "permittivity_at_633_nm": {"ε1": 5.5, "ε2": 2.8}, "dip_in_reflectance": {"wavelength_nm": 670, "reflectance_percent": 19}, "interband_ε2": {"0.5 eV": 39, "0.75 eV": 32, "1 eV": 14, "1.25 eV": 7.5, "1.5 eV": 5.3, "2 eV": 2.6, "3 eV": 11, "5 eV": 8.5}, "colour_CIELAB": {"L*": 58, "a*": -4, "b*": -14, "C*": 14}, "sunlight_absorbed_by_an_opaque_piece_percent": 63, "daylight_through_a_10_nm_film_percent": 63, "width_of_hyperbolic_range_eV": 0.0, "absorption_of_a_small_sphere_in_water_um2_per_um3": {"400 to 700 nm": 7.7, "700 to 1350 nm": 13}, "mean_interband_ε2_from_800_to_2500_nm": 19}, "structure": {"cell": {"a": 18.788, "b": 4.191, "c": 8.74, "beta": 105.81}, "sites": [["La", "4i", 0.1677, 0, 0.608], ["La", "4i", 0.1728, 0, 0.0717], ["La", "4i", 0.4897, 0, 0.2492], ["Ir", "4i", 0.334, 0, 0.1677], ["Se", "2a", 0, 0, 0], ["Se", "4i", 0.3397, 0, 0.6606], ["S", "2c", 0, 0, 0.5]], "relaxed_in": "r²SCAN+rVV10", "starting_structure": "a calculated one from the Alexandria database"}, "ground_state": {"method": "r²SCAN+rVV10", "program": "dft", "energy_above_hull_meV_per_atom": 5, "magnetic_order": "none"}, "notes_on_the_results": {"notes": ["The free electrons' plasma energy is 2.05 eV (2.4 along b, 2.2 along c and 1.5 perpendicular to the bc plane). The plasmon is given for light polarised in the direction in which the crystal conducts best. That polarisation's ε₁ first rises through zero at 0.45 eV, but with an ε₂ of 39 that is too damped to count as a plasmon. The lowest zero that is sharp, or has little loss, is the plasmon at 11.62 eV.", "Up to 8 eV, the mean ε₂ of the transitions between bands has local peaks of 12 at 3.2 eV and 9.8 at 5.9 eV. For light polarised in the direction in which the crystal conducts best, the ε₂ of the transitions between bands is already over 1 at 0.3 eV, the lowest energy that is looked at, so no onset is given. A clear window, in which it stays under 1 just above the plasmon, is looked for only where the plasmon lies under 5 eV.", "Between 0.5 and 5 eV, a small sphere of it in water absorbs with its most prominent peak at 1.36 eV, where its cross-section for each volume is 19 μm² per μm³ and ε is −1.9 + 5.1i for the polarisation that absorbs most. By 5 eV that cross-section has risen further, to 41. The sphere's plasmon needs ε₁ near −3.5 and a small ε₂.", "From 1.05 eV to 1.54 eV, ε₁ is negative for one polarisation and positive for another, and that is the widest of several such stretches. But to count as hyperbolic it has to be larger in size than ε₂ in both, and no such range is 0.05 eV wide. Within that stretch it comes nearest at 1.33 eV, where ε is −2.7 + 5.5i at 36° from c and 3.1 + 6.4i at 20° from a."]}, "run_times": {"this_property": ["r²SCAN+rVV10 single point with independent-particle optics (12 atoms, 192 k-points, 96-point k-mesh for the optics, 251 bands, k·p interpolation between the k-points): 78 s on 16 vCPUs (AMD EPYC)."]}}